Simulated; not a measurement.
{"formula": "ZrS2", "space_group": "P-3m1", "property": "point defect", "of": {"defect": "Ni on Zr's site"}, "method": {"name": "r²SCAN+rVV10 supercell at one k-point, searched from several starting structures in PBEsol, corrected for its size, and set against HSE06's band edges, with the energies of the states that are stable or nearly so from a larger supercell of 108 atoms", "program": "VASP 6.6.1, with our DFT code for the band edges and the permittivity, and pydefect 0.10.1 for the correction", "known_error": "Twenty-nine levels of Ti to Cu, nearly all in tetrahedral semiconductors, were 0.2 eV from measured ones on average, but both in gaps of over 3.5 eV were 0.8 too high; formation energies were 0.5 eV off for Schottky and Frenkel pairs, nearly all in halides, and a like calculation of neutral oxygen vacancies was 0.8 eV off; those tests had no larger supercell."}, "notes": ["Charges from 0 to −4 were calculated, in a supercell of 54 atoms whose images lie 11.0 Å apart. There, at one mean-value k-point, away from Γ, VASP relaxed 22 defect structures with PBEsol, and then, with r²SCAN+rVV10, the best at each charge that the defect held. A relaxation stops, often at its first step in the second functional, once it is predicted to gain under 4 meV more in the first or 8 meV in the second, and that gain is counted. One that runs out of steps may have up to 50 meV left. The size correction (after Kumagai and Oba) uses a static permittivity of 6 to 43 by axis.", "The remaining notes are on the crystal's structure and ground state.", "The gap in r²SCAN+rVV10 is typically 20 to 30% too narrow, by our tests."], "caution": "Some of these results are doubtful; see the notes after them.", "structure": {"cell": {"a": 3.674, "c": 5.862}, "sites": [["Zr", "1a", 0, 0, 0], ["S", "2d", "1/3", "2/3", 0.2461]], "relaxed_in": "r²SCAN+rVV10", "starting_structure": "a calculated one from the Materials Project"}, "values": {"host_band_gap_eV": 1.68, "stable_charges": [0, -1, -2], "further_charges_may_be_stable": true, "transition_levels": [{"charges": "0/-1", "above_valence_band_eV": 0.78, "below_conduction_band_eV": 0.9}, {"charges": "-1/-2", "above_valence_band_eV": 0.89, "below_conduction_band_eV": 0.79}], "formation_energy_with_fermi_level_at_valence_band_top_eV": {"0": 1.92, "-1": 2.7, "-2": 3.59}, "formation_energy_with_fermi_level_in_mid_gap_eV": 1.87, "growth_for_these_energies": {"favours_the_defect": "most", "chemical_potentials_from_elements_at_0_K_eV": {"Ni": -0.69, "Zr": -4.65}, "in_equilibrium_with": ["solid ZrS₃ from the Materials Project", "solid Ni₃S₄ from the Materials Project"]}, "unpaired_electrons": {"0": 0, "-1": 1, "-2": 2}, "capture_of_a_carrier": {"charge_before": -2, "captures": "hole", "zero_phonon_line_eV": 0.89, "relaxation_energy_eV": 0.62, "mean_phonon_energy_meV": 24, "huang_rhys_factor": 25.7, "classical_barrier_to_nonradiative_capture_eV": 0.03, "emission_peak_if_radiative_eV": null, "emission_width_at_300_K_eV": null}}, "ground_state": {"method": "r²SCAN+rVV10", "program": "our DFT code", "energy_above_hull_meV_per_atom": 0, "magnetic_order": "none"}, "notes_on_the_results": {"notes": ["Aligned by the mean electrostatic potential, HSE06's valence-band top lies 0.31 eV below r²SCAN+rVV10's, and its conduction-band bottom 0.20 eV above r²SCAN+rVV10's, whose gap is 1.17 eV with the supercell's settings. Unless it is said below, a deep level stays put while those edges move, so its depth changes by that edge's shift.", "With r²SCAN+rVV10, VASP also relaxed the states that are stable or nearly so in a larger supercell, of 108 atoms whose images lie 14.0 Å apart, and corrected them likewise. That changed their energies by −0.02 eV at 0, −0.03 eV at −1 and −0.22 eV at −2. The results include those changes, while the structures, the relaxation that follows a capture and any other state's energy are the first cell's. Counting from the valence-band top, the first cell alone gave (0/−1) at 0.79 eV; (−1/−2) at 1.08 eV. A still larger cell might move (−1/−2) by up to as much again, either way.", "At a charge of −2, with two unpaired electrons and 78% of the atoms' spin on one Ni, it has 6 S at 2.52 Å, where Zr had 6 S at 2.57 Å. At a charge of −1, with one unpaired electron and 75% of the atoms' spin on one Ni, it has 6 S at 2.32 to 2.53 Å, where Zr had 6 S at 2.57 Å. At a charge of 0, it has 6 S at 2.34 Å, where Zr had 6 S at 2.57 Å.", "At a charge of −2 the defect can capture a hole from the valence-band top, which frees 0.89 eV. The atoms then move, by 3.2 amu^½ Å in mass-weighted distance, and give 0.62 eV to phonons, so the emission peaks at 0.27 eV. Of that relaxation, 0.21 eV is the correction for the cell's size, mostly for the ions' polarisation beyond it. The motion and its forces are only those within the cell. By the forces that set off that motion, the phonons' mean energy is 24 meV, and so the Huang–Rhys factor is 26. That makes the band 0.29 eV wide at half its height in the cold, and 0.44 eV at 300 K. The two states' parabolas cross 0.03 eV up, which is the classical barrier to capture without light. Any error in HSE06's gap passes into these energies. Stiff modes rule the phonons' mean energy, so the Huang–Rhys factor is a lower bound. This isn't the light of a transition within Ni's own d or f shells, which wasn't calculated. By these energies so much of what the capture frees goes to phonons that it would hardly give light, so its peak and width are only for information. In our tests in GaN, this method's emission peaks were 0.15 to 0.9 eV too low.", "Where Ni has a partly filled d or f shell, its levels are less sure, since r²SCAN misplaces such a shell. No run was made at a positive charge, since the search stops where PBEsol shows no level of the defect's own for more holes, so such a state isn't ruled out.", "The charge −1 is stable by only 0.05 eV, which is within this method's error, so it may not be stable at all. Only the nearest neighbours are listed, so longer bonds may be left out."]}, "run_times": {"this_property": ["Our DFT code, r²SCAN single point, 2 runs (3 atoms): 5 s (144 k-points) and 6 s (700 k-points) on 4 vCPUs (AMD EPYC).", "Our DFT code, r²SCAN single point with band energies, 3 runs (3 atoms): from 3 s (144 k-points, bands at 41 k-points) to 6 s (144 k-points, bands at 127 k-points) on 4 vCPUs (AMD EPYC), summing to 13 s.", "Our DFT code, HSE06 single point with band energies (3 atoms, 288 k-points, bands at 3 k-points): 21 s on 16 vCPUs (AMD EPYC).", "Our DFT code, r²SCAN DFPT Γ-point phonons, permittivity and Born charges with their ground state (3 atoms, 288 k-points, 288-point k-mesh for the density and further k-points of its own for the field's response): 17 s on 4 vCPUs (AMD EPYC).", "pydefect, finite-size charge corrections, 23 runs: 2 to 4 s each on 4 vCPUs, summing to 59 s.", "Its runs, timed or not, include those on the perfect crystal, and any on an element, but not those behind its hull of competing phases."]}}